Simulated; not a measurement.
{"formula": "CrVO4", "space_group": "Imma", "property": "band gap", "method": {"name": "HSE06, without phonons or spin–orbit coupling", "program": "dft", "known_error": "In our tests on 44 magnetic insulators of 3d metals, HSE06 missed the measured gap, mostly an edge of absorption, by 0.7 eV on average, and was usually too wide."}, "notes": ["Whether the gap is direct is judged in the zone of the magnetic cell, which is twice as large as the crystal's primitive cell and folds its bands.", "The remaining notes are on the crystal's structure and ground state.", "r²SCAN+U can choose the wrong magnetic order, or give one to a crystal that really has none."], "structure": {"cell": {"a": 5.984, "b": 6.102, "c": 6.65}, "sites": [["Cr", "4c", 0.25, 0.25, 0.25], ["V", "4e", 0, 0.25, 0.7022], ["O", "8h", 0, 0.0412, 0.2312], ["O", "8i", 0.2246, 0.25, 0.549]], "relaxed_in": "r²SCAN+U (U = 1 eV on Cr and 1 eV on V)", "starting_structure": "a calculated one from the Alexandria database"}, "values": {"band_gap_eV": 2.15, "gap_type": "indirect", "least_direct_gap_eV": 2.45, "sizes_of_the_largest_moments_within_atomic_spheres_μB": {"Cr": 2.41}}, "measured": ["Measured on CrVO4 (phase II): band gap 2.6 eV.", "Measured on CrVO4 (orthorhombic CrVO4-type (phase III), Cmcm): band gap 2.62 eV (powder, 300 K, optical absorption).", "Measured on CrVO4 (Cmcm): optical gap 2.62 eV (from a Tauc plot for direct transitions, at room temperature, by optical absorption, on a pressed polycrystalline pellet).", "Measured on VCrO4 (Cmcm): ordered moment 2.1 μB (powder, for Cr, 4.2 K, low-resolution neutron diffraction).", "Measured on CrVO4 (CrVO4 type, Cmcm): ordered moment 2.1 μB (for Cr, neutron diffraction)."], "ground_state": {"method": "r²SCAN+U", "program": "dft", "energy_above_hull_meV_per_atom": 41, "band_gap_eV": 1.06, "magnetic_order": "antiferromagnetic"}, "notes_on_the_results": {"notes": ["The remaining notes are on the crystal's structure and ground state.", "The crystal lies 41 meV per atom above another structure of this formula, a measured one (COD 1537316) in space group Cmcm."]}, "run_times": {"this_property": ["HSE06 single point with band energies (24 atoms, 36 k-points, bands at 7 k-points, spin-polarised): 43 s on 16 vCPUs (Intel Xeon)."]}}